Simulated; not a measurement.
{"material": "amorphous Zr₈₅Ta₉Si₆ oxide", "nominal_atomic_percent": {"O": 67.16, "Si": 1.97, "Ta": 2.96, "Zr": 27.91}, "how_its_cells_were_made": "The learned potential PET-MAD-S 1.6 cooled 6 melts of about 99 atoms (starting temperature 3800 to 4300 K) at 83 to 95 K/ps, with its pressure corrected to DFT's, to 45% of their starting temperature, and then to 300 K in a few ps. VASP, in r²SCAN+rVV10 without spin, then relaxed each glass's atoms and volume at 0 K. Springs kept the hot anions from pairing. So fast a quench leaves more disorder than a real glass has, and the composition may really crystallise or unmix.", "cell": "Number 1 of 6. One cell's values scatter about the glass's.", "atoms_in_the_cell": {"O": 65, "Si": 2, "Ta": 2, "Zr": 28}, "structure": {"method": "A learned potential's quench, last relaxed in r²SCAN+rVV10 by our DFT code.", "cubic_cell_side_angstrom": 10.549, "positions_angstrom": {"O": [[5.11, 0.91, 5.01], [2.37, 3.95, 5.17], [2.81, 9.07, 5.38], [7.41, 9.64, 4.67], [8.39, 9.58, 2.05], [6.69, 5.2, 1.12], [0.95, 8.93, 8.91], [0.15, 2.97, 9.85], [2.35, 5.85, 2.91], [7.06, 1.7, 3.27], [2.42, 3.7, 0.22], [8.0, 3.64, 10.39], [5.52, 9.18, 1.72], [9.59, 1.64, 1.89], [10.46, 4.12, 7.52], [2.22, 6.6, 5.63], [7.05, 5.65, 5.68], [8.22, 3.91, 2.7], [9.99, 1.69, 7.21], [3.64, 8.3, 0.01], [4.78, 3.62, 5.46], [1.7, 0.59, 2.27], [2.4, 3.19, 2.71], [9.84, 6.07, 2.83], [8.57, 9.86, 7.44], [9.0, 9.3, 9.95], [10.5, 8.58, 3.94], [4.54, 1.12, 7.96], [4.92, 3.62, 2.63], [7.01, 1.15, 0.81], [2.45, 3.88, 7.7], [3.32, 6.84, 8.16], [0.14, 2.93, 4.6], [4.66, 6.56, 2.41], [9.99, 0.43, 4.42], [0.16, 0.54, 10.52], [7.9, 4.76, 8.01], [1.77, 1.16, 8.04], [0.63, 6.61, 7.86], [8.8, 7.31, 8.46], [3.27, 9.59, 7.85], [0.3, 8.29, 1.21], [0.5, 9.57, 6.5], [6.18, 10.0, 9.51], [5.24, 4.82, 7.77], [8.62, 7.48, 5.75], [2.32, 1.25, 5.13], [6.41, 7.07, 9.78], [7.4, 7.1, 3.25], [5.49, 3.12, 10.34], [2.62, 8.88, 2.84], [5.05, 8.87, 4.34], [10.05, 5.45, 9.9], [10.08, 5.38, 5.2], [7.04, 2.38, 7.8], [8.07, 3.4, 5.19], [8.51, 1.16, 9.39], [1.83, 6.4, 10.26], [4.74, 6.52, 5.32], [3.21, 0.58, 10.23], [5.99, 8.7, 6.91], [0.17, 3.99, 1.87], [4.38, 0.84, 2.57], [4.3, 5.69, 10.38], [8.58, 7.04, 0.85]], "Si": [[3.15, 0.51, 8.61], [3.33, 6.92, 9.81]], "Ta": [[9.52, 8.0, 2.39], [8.87, 0.34, 0.62]], "Zr": [[4.53, 10.0, 6.19], [10.31, 0.03, 8.45], [9.44, 5.94, 7.12], [9.06, 5.0, 1.04], [1.43, 10.21, 4.04], [3.54, 4.76, 1.65], [0.94, 4.63, 3.73], [9.0, 2.07, 3.87], [1.2, 2.6, 6.48], [7.25, 8.65, 8.61], [10.35, 7.54, 9.83], [3.51, 9.9, 1.32], [9.21, 9.42, 5.59], [6.59, 3.03, 1.64], [1.88, 8.15, 7.12], [3.78, 2.4, 4.1], [1.32, 4.57, 9.26], [6.52, 7.64, 5.18], [6.26, 4.97, 9.54], [6.51, 3.78, 6.44], [6.2, 1.4, 9.34], [3.39, 7.37, 4.01], [6.11, 10.44, 3.24], [8.36, 5.33, 4.21], [3.56, 5.17, 6.48], [9.03, 3.03, 8.58], [6.23, 7.23, 1.37], [1.07, 2.25, 1.1]]}}, "density": {"method": "The volume that VASP's r²SCAN+rVV10 gave after the learned potential's quench.", "known_error": "It was 4% from the measured density (root mean square) in 45 oxide glasses and dense films.", "g_per_cm3": 5.68}, "thermal_conductivity": {"method": "Calculated by the harmonic theory of Allen and Feldman, in r²SCAN+rVV10 without spin, by our plane-wave PAW DFT code. That relaxed the cell's atoms again at its volume, to 0.003 eV/Å, and found its force constants by perturbation theory, at 500 eV and Γ. They were interpolated to 4×4×4 wavevectors, with the long-ranged forces of the Born charges. A mode's diffusivity sums its couplings to the others by the heat flux, and we gave that sum's delta function a Gaussian's standard deviation of 1.2 meV, which is four spacings of the lower half of the modes. The modes have Bose–Einstein statistics, and the structure is frozen at every temperature. Anharmonicity, the long free paths of sound waves, any electrons' heat and a film's interfaces are left out.", "known_error": "It usually reads low, and it failed its check on films. For about 55 bulk oxide glasses at room temperature, it gave a median 0.8 of the measured value, and 0.65 to 1.1 for eight in ten. About a quarter of those were measured as diffusivities, which we multiplied by our own heat capacities. For 19 oxide and nitride films the median was 0.8 too, but that range was 0.5 to 1.6, and it predicted the changes between one laboratory's films no better than assuming none. In–Zn and In–Ga–Zn oxides read 0.45 to 0.75, and no oxide of Hf or Zr could be checked. Other temperatures are nearly unchecked, and the cold values can be much lower still, as Si₃N₄'s was at 100 K.", "at_300_k_w_per_m_k": 1.01, "along_x_y_and_z_at_300_k_w_per_m_k": [0.942, 1.05, 1.03], "by_temperature_w_per_m_k": {"100 K": 0.462, "150 K": 0.674, "200 K": 0.827, "250 K": 0.934, "300 K": 1.01, "400 K": 1.1, "500 K": 1.15, "600 K": 1.18}}, "dielectric_response": {"method": "Perturbation theory in r²SCAN+rVV10 by our DFT code, on a shifted 2×2×2 mesh, with the ions' part from the harmonic modes at Γ. One soft mode can dominate that part in a cell.", "known_error": "These weren't themselves checked against measurements. In 356 oxide cells both constants were a median 2% above those of a method in VASP, whose static constant erred by about 25% against measured oxides. That one was 1.6 to 1.8 times too high for five of nine films with much La or Zr, and only 0.4 to 0.6 of the four highest measured constants, those of Nb₂O₅, SrTa₂O₆, LaLuO₃ and a bismuth borate.", "electronic_dielectric_constant": 4.66, "static_dielectric_constant": 21.7, "mean_born_charges_e": {"O": -2.53, "Si": 3.73, "Ta": 5.72, "Zr": 5.21}}, "run_times": ["r²SCAN+rVV10 relaxation, perturbation theory with a field and Allen–Feldman sums in our DFT code (97 atoms): 507 s on 16 vCPUs (AMD EPYC)."]}